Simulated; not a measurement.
{"formula": "Y3Au2Zn", "space_group": "P4/mmm", "property": "optical response and colour of a metal", "method": {"name": "r²SCAN", "program": "dft", "known_error": "In our tests on 21 metals, its reflectance near 633 nm missed the measured one by 4 percentage points in the median, but by 19 to 28 in copper, TiN and AuAl₂, and in an earlier test by 38 in VN."}, "notes": ["The spectrum is that of independent particles, without local fields or spin–orbit coupling. The free electrons' damping isn't calculated, but taken as 0.1 eV. The transitions between bands are smeared by 0.1 eV, and their lifetimes, which would smooth peaks and dips, are left out.", "A reflectance is a flat surface's at normal incidence, and the colour is that of its mirror reflection in daylight. They and ε are means over polarisations. The film is free-standing and has that mean ε, and the sunlight is AM1.5G. The sphere is far smaller than the wavelength, and a value for a range is a mean over photon energy. The dip is the lowest clear local minimum from 390 to 750 nm, and its place is only rough.", "r²SCAN puts the filled d bands of Au too high, so any transitions from them begin too low, in a true metal by some tenths of an eV.", "The lowest plasmon is taken as the first energy at which ε₁ rises through zero with an ε₂ under 2, or under 5 if that zero is sharp. The strongest peak of energy loss can lie far higher. Over 8 eV ε₁ often grazes zero, so the plasmon can be many eV wide, and another zero could have counted. Its energy hasn't been tested against measurement."], "structure": {"cell": {"a": 3.588, "c": 10.663}, "sites": [["Y", "1a", 0, 0, 0], ["Y", "2g", 0, 0, 0.3346], ["Au", "2h", 0.5, 0.5, 0.1719], ["Zn", "1d", 0.5, 0.5, 0.5]], "relaxed_in": "r²SCAN", "starting_structure": "a calculated one from the Alexandria database"}, "values": {"unscreened_plasma_energy_of_free_electrons_eV": 4.44, "least_unscreened_plasma_energy_over_polarisations_eV": 4.25, "polarisation_of_plasmon_and_onset": "none, as they are those of the mean ε", "lowest_plasmon_eV": 12.32, "interband_onset_eV": null, "reflectance_percent": {"450 nm": 39, "550 nm": 46, "633 nm": 48, "650 nm": 49}, "permittivity_at_633_nm": {"ε1": -2.1, "ε2": 10}, "dip_in_reflectance": {"wavelength_nm": 400, "reflectance_percent": 35}, "interband_ε2": {"0.5 eV": 67, "0.75 eV": 57, "1 eV": 34, "1.25 eV": 16, "1.5 eV": 13, "2 eV": 10, "3 eV": 7.8, "5 eV": 6.2}, "plasmonic_quality_−ε1/ε2_at_633_nm": 0.21, "colour_CIELAB": {"L*": 73, "a*": -1, "b*": 7, "C*": 7}, "sunlight_absorbed_by_an_opaque_piece_percent": 41, "daylight_through_a_10_nm_film_percent": 39, "width_of_hyperbolic_range_eV": 0.0, "absorption_of_a_small_sphere_in_water_um2_per_um3": {"400 to 700 nm": 25, "700 to 1350 nm": 7.4}, "mean_interband_ε2_from_800_to_2500_nm": 37}, "ground_state": {"method": "r²SCAN", "program": "dft", "energy_above_hull_meV_per_atom": 23, "magnetic_order": "none"}, "notes_on_the_results": {"notes": ["The free electrons' plasma energy is 4.44 eV (4.5 across c and 4.3 along c). The mean ε₁ first rises through zero at 2.74 eV, but with an ε₂ of 8.4 that is too damped to count as a plasmon. The lowest zero that is sharp, or has little loss, is the plasmon at 12.32 eV.", "Up to 8 eV, the mean ε₂ of the transitions between bands has local peaks of 72 at 0.6 eV and 10 at 3.6 eV. It is already over 1 at 0.3 eV, the lowest energy that is looked at, so no onset is given. A clear window, in which it stays under 1 just above the plasmon, is looked for only where the plasmon lies under 5 eV.", "The absorption of a small sphere of it in water has no strong, clear peak between 0.5 and 5 eV, but rises to 69 μm² per μm³ by 5 eV. The sphere's plasmon needs ε₁ near −3.5 and a small ε₂.", "From 3.64 eV to 3.82 eV, ε₁ is negative for one polarisation and positive for another, and that is the widest of several such stretches. But to count as hyperbolic it has to be larger in size than ε₂ in both, and no such range is 0.05 eV wide. Within that stretch it comes nearest at 3.74 eV, where ε is 0.60 + 10i across c and −0.50 + 9.5i along c."]}, "run_times": {"this_property": ["r²SCAN single point with independent-particle optics (6 atoms, 432 k-points, 99 bands, k·p interpolation between the k-points): 56 s on 4 vCPUs (AMD EPYC)."]}}